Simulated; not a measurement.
{"formula": "TaGe2", "space_group": "P6_222", "property": "surface energy and work function", "of": {"face": "(1 0 -1 0)", "termination": "half a plane of Ta, with 2 Ge at 0.70 Å beneath it as cut"}, "method": {"name": "r²SCAN on a slab", "program": "dft", "known_error": "In our r²SCAN tests, work functions were 0.2 eV too low on average and up to 0.7 (37 faces of 16 crystals), and five elements' mean surface energies within 21% of measurement; compounds' are untested."}, "notes": ["The surface stress is rough: in our test on one face of a metal, it went from 0.8 to 1.9 N/m with the mesh and the thickness.", "The cut leaves half of one plane on each side, and a face that ends in a whole plane can have very different values.", "The cut breaks 26.9 Ta–Ge (2.67 to 2.90 Å), 20.9 Ge–Ge (2.65 to 2.90 Å) and 6.0 Ta–Ta (3.35 Å) bonds per nm², for the two new faces together.", "The slab is bare and stoichiometric. A learned potential (PET-OMat) chose its cut and starting positions, from which r²SCAN relaxed it. A reconstruction may have been missed, and no other thickness was tried.", "The values leave out spin–orbit coupling."], "structure": {"cell": {"a": 4.973, "c": 6.737}, "sites": [["Ta", "3c", 0.5, 0, 0], ["Ge", "6i", 0.1634, 0.3268, 0]], "relaxed_in": "r²SCAN", "starting_structure": "a measured one from the Crystallography Open Database", "slab": {"atoms": 54, "thickness_A": 12.9, "surface_cell": {"a": 4.97, "b": 13.47, "gamma": 90.0}}}, "values": {"surface_energy_J_per_m2": 1.63, "work_function_eV": 4.27, "tensile_surface_stress_averaged_over_directions_N_per_m": 1.2, "outer_atoms_move_out_from_slab_middle_A": {"Ta": -0.47}}, "ground_state": {"method": "r²SCAN", "program": "dft", "energy_above_hull_meV_per_atom": 26, "magnetic_order": "none"}, "notes_on_the_results": {"notes": ["Another cut of this face gives 1.66 J/m², as the mean of its two sides."]}, "run_times": {"this_property": ["The learned potential PET-OMat, screening and relaxations of candidate slabs, 3 runs (at most 112 atoms): from 22 s (1 face) to 2.9 min (14 faces) on 16 vCPUs, summing to 4.0 min.", "r²SCAN relaxation in a fixed cell, 4 runs (cell with vacuum): from 2.9 min (18 atoms, 64 k-points, 7 steps) to 23 min (54 atoms, 24 k-points, 7 steps) on 16 vCPUs, summing to 39 min.", "r²SCAN single point, 5 runs: from 22 s (18 atoms, 121 k-points, cell with vacuum) to 6.2 min (54 atoms, 55 k-points, cell with vacuum) on 16 vCPUs, summing to 12 min.", "r²SCAN single point, 3 runs (9 atoms): from 20 s (1,210 k-points) to 78 s (1,584 k-points) on 4 vCPUs (AMD EPYC), summing to 2.7 min.", "Together these used 15 vCPU-hours.", "These runs were for 4 cuts of its faces together."]}}